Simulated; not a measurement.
{"formula": "Mg2CoNiGe2", "space_group": "Ibam", "property": "electric field gradients and quadrupole couplings", "method": {"name": "r²SCAN", "program": "our DFT code", "known_error": "In our tests on 74 crystals, none a known magnet or with a U, 83 quadrupole couplings lay typically 10% from the measured ones, but small ones can be far off, and in four salts with nearly degenerate d orbitals Fe's Mössbauer splittings were mostly 1.6 to 3 times too large."}, "notes": ["The gradients are for atoms at rest. Vzz is the tensor's principal value of largest size. A coupling is the size of eQVzz/h, for the isotope's tabulated quadrupole moment Q (Stone, IAEA, INDC(NDS)-0833, 2021).", "The gradient at Ni is less sure than the known error says. In our repeats of gradients over 0.3 × 10²¹ V/m² that passed our other checks, our DFT code's and VASP's sizes differed by over a quarter at 17 of 48 sites of Ni and 12 of 44 of Ir, against 4% of all others.", "The gradients are those of the magnetic state, whose order, uneven filling of the orbitals or slight distortion can give a site a gradient or an asymmetry that the structure's symmetry forbids. Where it makes a site's atoms differ, the largest is given. An NQR line leaves out the hyperfine field of that order, which would split it.", "The remaining notes are on the crystal's structure and ground state.", "r²SCAN puts the magnetic metals Cr, Fe and Co too low in energy beside many of their compounds, so one that has been made can seem unstable, most of all where that element is among its competing phases.", "r²SCAN can give a metal moments that are too large, or that the real one lacks, and can choose the wrong order."], "caution": "Some of these results are doubtful; see the notes after them.", "values": {"sites": {"Mg": {"Vzz_1e21_V_per_m2": -0.91, "asymmetry": 0.07, "isotope": "25Mg", "quadrupole_coupling_size_MHz": 4.39, "highest_NQR_line_MHz": 1.32}, "Co": {"Vzz_1e21_V_per_m2": -0.31, "asymmetry": 0.21, "Vzz_axis": "along b", "isotope": "59Co", "quadrupole_coupling_size_MHz": 3.12, "highest_NQR_line_MHz": 0.665}, "Ni": {"Vzz_1e21_V_per_m2": 0.3, "asymmetry": 0.35, "isotope": "61Ni", "quadrupole_coupling_size_MHz": 1.16, "highest_NQR_line_MHz": 0.592}, "Ge": {"Vzz_1e21_V_per_m2": -2.46, "asymmetry": 0.12, "isotope": "73Ge", "quadrupole_coupling_size_MHz": 11.7, "highest_NQR_line_MHz": 1.94}}}, "structure": {"cell": {"a": 5.542, "b": 12.211, "c": 5.501}, "sites": [["Mg", "8j", 0.247, 0.3412, 0], ["Co", "4a", 0, 0, 0.25], ["Ni", "4b", 0.5, 0, 0.25], ["Ge", "8j", 0.246, 0.114, 0]], "relaxed_in": "r²SCAN", "starting_structure": "a calculated one from the Alexandria database"}, "ground_state": {"method": "r²SCAN", "program": "our DFT code", "energy_above_hull_meV_per_atom": 7, "magnetic_order": "antiferromagnetic"}, "notes_on_the_results": {"notes": ["At Co, a coarser mesh of k-points changes the gradient by 10%.", "By Löwdin's projections, Co's d orbitals hold 7.98 electrons, and dxy + dx²−y² − (dxz + dyz)/2 − dz² is −0.08, with z along the axis of Vzz. These counts move charge from anions to cations, so they compare only between sites with like neighbours, and to about 0.03 electron. A positive imbalance makes Vzz more positive, but uneven p orbitals, which aren't counted, often outweigh it.", "At Mg, Ni and Ge, a coarser mesh of k-points may change the gradient by up to a quarter, or by 0.04 × 10²¹ V/m² where it is small."]}, "run_times": {"this_property": ["Our DFT code, r²SCAN single point with electric field gradients, 2 runs (12 atoms, spin-polarised): 71 s (480 k-points) and 1.8 min (1,024 k-points) on 16 vCPUs (AMD EPYC).", "Our DFT code, r²SCAN single point (12 atoms, 480 k-points, spin-polarised): 78 s on 16 vCPUs (AMD EPYC).", "Together these used 69 vCPU-minutes."]}}